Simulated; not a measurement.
{"step": "N2* → 2 N*", "face": "Mo(110)", "about": "Part of a network of reactions for the thermal atomic layer deposition of Mo on itself. The slab was cut from the crystal at rev-vdW-DF2's lattice (a = 3.149 Å), and is 6.7 Å thick, with its lowest 50% of atoms held. In rev-vdW-DF2's tests of this slab with Cl, CO and an adatom, a finer k-mesh than the energies' moved an energy of adsorption by up to 0.03 eV (1.5%), a wider cell (where the site was the same) by 0.02 eV (0.8%), and more held layers by 0.02 eV (0.9%), where the percentages are of those energies' mean size. ", "method": "Plane-wave PAW DFT in our DFT code. rev-vdW-DF2 made the structures and vibrations, from starts that learned potentials proposed, and r²SCAN+rVV10, optB88-vdW and RPBE are single points on those structures. optB88-vdW is close kin to rev-vdW-DF2, so their agreement shows little, and RPBE has no dispersion, so it binds large fragments too weakly. A star marks what is adsorbed. Each fragment is alone in its cell on a clean face, where a film that grows is crowded and rough. Energies are electronic, with no zero-point energy unless they say so. The slab is Mo64, with its lowest 32 atoms held, in a cell of 1.12 nm² by 20 Å, with a dipole correction. Its k-mesh is 2×2 shifted for structures and 3×3 for energies, which are extrapolated from a Gaussian smearing of 0.2 eV. Each energy had a search for lower electronic states. rev-vdW-DF2's also tested for a magnet, and the other methods have spin only where it found one. Wavenumbers are with the slab held still, so by the reduced mass the stretch of a bond to one of its atoms is too low, by up to about half where that atom is much the lighter. Reactants and products are each at their lowest found, and apart, from runs that aren't among those timed here. Free molecules and solids were relaxed in rev-vdW-DF2 too, in cells and meshes of their own, and each method has one cutoff for them and the slab. Atoms count as bonded within 1.22 times the sum of their covalent radii plus 0.1 Å, and hollows of different stacking aren't told apart.", "search": "The learned potential PET-MAD began 18 scans and 40 guesses with the bonds half made, and refined the lowest, which it also tried at 24 other places. Another learned potential climbed from 32 copies of the lowest tops. DFT tried 2 of the lowest paths, and a lower one may exist. Moves between sites and conformers are taken to be faster than the step. One calculator jumped between all these structures, which is the likely cause of any warning on its trajectory's energy.", "known_errors": ["Against 15 barriers of small molecules on Ru, Rh, Ir and NiAl, derived from measurements (three are those of functionals that match molecular beams, one of them RPBE), the mean absolute error was 0.41 eV (46% of the mean size) in rev-vdW-DF2, 0.50 (55%) in r²SCAN+rVV10, 0.35 (39%) in optB88-vdW and 0.16 (18%) in RPBE. On average rev-vdW-DF2 put the 7 from the gas 0.56 eV (77%) too low, the 5 splittings on the surface 0.29 eV (31%) too low and the 3 recombinations 0.28 eV (22%) too high. In rev-vdW-DF2, 29 differences between them of over 0.2 eV (0.87 on average) were 58% off, and 86% had the right sign. So rev-vdW-DF2 missed our pass mark (0.2 eV and 25%, with differences under 50% off and 85% right in sign). RPBE met it. Trends between faces are barely tested. No measured case had a halogen, a precursor or a large ligand, or was on Mo or a silicide.", "A random 162 steps were searched again on PET-MAD alone, about three times as hard and from another seed. In rev-vdW-DF2 its top was over 0.1 eV lower (about 14% of a typical barrier) in 24, and that much higher in 11. Only 10 of the lower ones were converged saddles that lead to the products, and those were at most 0.5 eV lower.", "As a test of the program alone, VASP made r²SCAN+rVV10 single points on the same structures for 1099 steps of smaller fragments without spin. Its barriers differed from our DFT code's by a mean 0.004 eV (0.6% of their mean size), and by at most 0.03."], "outcome": "The top is a saddle that was converged on DFT's forces, with a negative curvature along its mode. DFT relaxations from its two sides gave the structures before and after it. Those could stop at 0.05 eV/Å, so either may be a shelf and no true minimum.", "top_above_the_reactants_eV": {"rev-vdW-DF2": 0.62, "r²SCAN+rVV10": 0.69, "optB88-vdW": 0.56, "RPBE": 0.59, "range": "0.13 eV, 21% of their mean size (0.13 eV without RPBE)"}, "top_above_the_free_molecule_eV": {"rev-vdW-DF2": -0.99, "r²SCAN+rVV10": -1.11, "optB88-vdW": -0.94, "RPBE": -0.19, "range": "0.92 eV, 114% of their mean size (0.17 eV without RPBE)", "signs": "agree"}, "reaction_energy_eV": {"rev-vdW-DF2": -1.97, "r²SCAN+rVV10": -2.1, "optB88-vdW": -2.07, "RPBE": -2.01, "range": "0.13 eV, 6% of their mean size (0.13 eV without RPBE)", "signs": "agree"}, "rates": {"about": "By transition-state theory, at kT/h over the highest in free energy of the top and the two sides, with no tunnelling, diffusion or count of equivalent paths. Where two fragments meet, a constant is per site, and is to be multiplied by both coverages. The adsorbate's atoms vibrate harmonically on a rigid slab, with imaginary modes and those under 50 cm⁻¹ raised to that, which understates the entropy of what is loosely bound.", "°C": [200, 300, 400], "forward": {"rev-vdW-DF2_zero_point_change_to_the_top_eV": -0.05, "rev-vdW-DF2_prefactor_over_the_top_at_300_°C_per_s": "2.3e+13", "log10_rate_constant_per_s": {"rev-vdW-DF2": [7.3, 8.4, 9.2], "r²SCAN+rVV10": [6.5, 7.8, 8.7], "optB88-vdW": [7.9, 8.9, 9.6], "RPBE": [7.6, 8.6, 9.4], "range": [1.4, 1.1, 0.9], "range_without_RPBE": [1.4, 1.1, 0.9]}}, "backward": {"rev-vdW-DF2_zero_point_change_to_the_top_eV": -0.04, "rev-vdW-DF2_prefactor_over_the_top_at_300_°C_per_s": "2.9e+13", "log10_rate_constant_per_s": {"rev-vdW-DF2": [-13.7, -8.9, -5.6], "r²SCAN+rVV10": [-15.8, -10.7, -7.0], "optB88-vdW": [-14.1, -9.3, -5.8], "RPBE": [-13.8, -9.0, -5.6], "range": [2.1, 1.8, 1.4], "range_without_RPBE": [2.1, 1.8, 1.4]}}, "from_the_gas": {"about": "Of an ideal gas that is trapped at every collision, and then either leaves or takes this step, on 15 sites a nm².", "collisions_per_site_and_s_at_10_Pa": [15000.0, 14000.0, 13000.0], "log10_chance_per_collision": {"rev-vdW-DF2": [0.0, 0.0, 0.0], "r²SCAN+rVV10": [0.0, 0.0, 0.0], "optB88-vdW": [0.0, 0.0, 0.0], "RPBE": [-0.8, -1.1, -1.3], "range": [0.8, 1.1, 1.3], "range_without_RPBE": [0.0, 0.0, 0.0]}}}, "in_rev-vdW-DF2": {"apart": {"N2*": "N to 3 Mo (×2)", "N*": "N to 3 Mo"}, "along_the_path": {"before": {"eV_against_the_top_on_the_structures_mesh": -0.65, "parting_N1–N2_Å": 1.31, "bonded": "N to 3 Mo (×2)"}, "top": {"eV_against_the_top_on_the_structures_mesh": 0.0, "parting_N1–N2_Å": 1.82, "bonded": "N to 3 Mo (×2)"}, "after": {"eV_against_the_top_on_the_structures_mesh": -2.61, "parting_N1–N2_Å": 3.77, "bonded": "N to 3 Mo (×2)"}}, "at_the_top": {"bonds_to_the_slab_Å": {"N1–Mo(s)": [1.95, 2.0, 2.42], "N2–Mo(s)": [1.95, 1.99, 2.5]}, "own_bonds_Å": {"N1–N2": 1.82}, "bader_charge_e": -1.79, "bader_charges_e": {"N1": -0.9, "N2": -0.88}, "work_function_eV": {"clean": 4.84, "with_it": 5.04}, "d_band_centre_of_the_bonded_atoms_when_clean_eV": -0.21, "largest_move_of_a_slab_atom_Å": 0.13, "wavenumbers_cm-1": "495i 31i 364 425 503 548", "structure_Å": "N1 0.00 0.00 1.32; N2 -0.94 1.57 1.34; Mo(s) -1.41 -0.55 0.09; Mo(s) 0.48 2.04 0.09; Mo(s) 1.45 -0.55 0.07; Mo(s) -2.39 2.04 0.06"}}, "notes": ["No barrier was sought between the gas and its adsorbed state."], "run_times": ["a search for a fragment's poses with the learned potential PET-MAD (66 atoms): 85 s on 16 vCPUs (AMD EPYC).", "a search for a step's saddles with the learned potential PET-MAD (66 atoms): 155 s on 16 vCPUs (AMD EPYC).", "rev-vdW-DF2 search for a saddle and its ends in our DFT code, with the learned potential PET-MAD choosing the steps (66 atoms): 507 s on 16 vCPUs (AMD EPYC).", "rev-vdW-DF2 relaxation of a slab in our DFT code (64 atoms): 29 s on 16 vCPUs (AMD EPYC).", "rev-vdW-DF2 single point on a slab in our DFT code, with a search for lower electronic states, 3 runs (64 to 66 atoms): 16 to 225 s each on 16 vCPUs (AMD EPYC).", "r²SCAN+rVV10 single point on a slab in our DFT code, with a search for lower electronic states, 2 runs (64 to 66 atoms): 97 to 113 s each on 16 vCPUs (AMD EPYC).", "optB88-vdW single point on a slab in our DFT code, with a search for lower electronic states, 2 runs (64 to 66 atoms): 31 to 34 s each on 16 vCPUs (AMD EPYC).", "RPBE single point on a slab in our DFT code, with a search for lower electronic states, 2 runs (64 to 66 atoms): 24 to 33 s each on 16 vCPUs (AMD EPYC).", "searches for saddles and their ends with a learned potential, and not DFT (66 atoms): 14 s on one shared H100.", "rev-vdW-DF2 force constants of an adsorbate by finite differences in our DFT code (66 atoms): 91 s on 16 vCPUs (AMD EPYC)."]}